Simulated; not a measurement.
{"title": "On GaF₃(01-12) at its fivefold site, one Ga atom takes 3 I in exchange for the surface's halide", "sort": "ligand exchange", "process": "A model of a step in thermal atomic layer etching. Materials and reagents are varied systematically, so this pair needn't be a known or workable etch.", "surface": "GaF₃(01-12) at its fivefold site. The reacting atom is one of the top Ga atoms, chosen for its low coordination. It starts with 5 F as neighbours, of which no F is terminal.", "notation": "Each energy is that of its equation's right side less the left, so it's negative where energy is released. What isn't in square brackets is a gas.", "series": [{"series": "On fluorides and fluorinated surfaces, a metal atom takes 3 I in exchange for the surface's halide", "what_changes": "the surface", "here": "GaF₃(01-12) at its fivefold site"}, {"series": "On surfaces of GaF₃, a metal atom takes 3 I in exchange for the surface's halide", "what_changes": "the face or the site", "here": "GaF₃(01-12) at its fivefold site"}, {"series": "On the fivefold site of the (01-12) face of a trifluoride of corner-sharing octahedra, a metal atom takes 3 I in exchange for the surface's halide", "what_changes": "the compound", "here": "GaF₃"}, {"series": "On GaF₃(01-12) at its fivefold site, one Ga atom takes 3 of an anionic ligand in exchange for the surface's halide", "what_changes": "the ligand", "here": "I"}, {"series": "On GaF₃(01-12) at its fivefold site, one Ga atom takes one I after another", "what_changes": "their number", "here": 3}, {"series": "On fluorides and fluorinated surfaces, a metal atom takes as many I as its valence", "what_changes": "the surface", "here": "GaF₃(01-12) at its fivefold site"}], "method": {"slab": "The slab was cut from the crystal, at r²SCAN+rVV10's lattice, as a stoichiometric and nonpolar one whose ending the learned potential PET-MAD chose. Both its sides were relaxed in r²SCAN+rVV10 before its lowest atoms were held. For this record DFT relaxed all but the 56 held atoms of the slab's 192 (Ga₄₈F₁₄₄), in a periodic cell of 14.21 by 14.21 Å at 86° (2.01 nm²) that is 30 Å high.", "dft": "Plane-wave PAW DFT in our DFT code, with a cutoff of 570 eV (around which the plane waves fade out), the Γ point alone, Gaussian smearing of 0.02 eV and a dipole correction. Each gas is one molecule in a box, at the same cutoff. Structures were converged on r²SCAN+rVV10's own forces, to 0.03 eV/Å unless a doubt says otherwise, by our optimiser, in which a learned potential only chooses the next point. Each energy is then a single point with a search for lower electronic states, magnetic ones included. The values in HSE06-D3(BJ), rev-vdW-DF2, RPBE and ωB97M-V are such single points on r²SCAN+rVV10's structures, and not those methods' own minima or saddles. RPBE has no dispersion term, so can put a state that dispersion binds, as it does a large adsorbed molecule, far too high.", "search": "Each changed surface was searched with the potential PET-MAD-S 1.6, learned from r²SCAN without spin, with D3(BJ) added, in 480 to 720 relaxations from random starts, short hot dynamics, ligands placed anew and hops of anions. Only forms in which every ligand is whole and bonded to the reacting atom, and no other metal atom has moved by over 1.6 Å, were counted. Those counts include a deeper search, from new starts and with more moves of anions, for the surface with 2 I on its Ga atom and 2 F fewer, the surface with 3 I on its Ga atom and 3 F fewer and the surface without its Ga atom and 3 F. The vacancy was also searched without the limit on moves. More starts were then made from these states' forms and their relatives' (with other ligands, or more or fewer, on this slab or a like one), and most were first relaxed and ranked with a second learned potential. Such a start led DFT to the given form of [the surface without its Ga atom and 3 F, with its other metal atoms free to change sites]. This record's counts and times leave out that ranking, and the starts that weren't kept. Molecules' shapes and spins were searched with the learned potential OrbMol-v2. DFT relaxed the lowest one or few of each, and its own lowest is given. A lower form may exist.", "crystal": "The bulk crystal is GaF₃ in the space group R-3c, relaxed in r²SCAN+rVV10, with a 5×5×5 mesh of k-points."}, "known_errors": ["This sort missed our check against the temperatures at which chlorosilanes and TiCl₄ begin to etch fluoride powders, which tests only an order. Over 17 cases, the energy of an atom's whole removal from one flat face in r²SCAN+rVV10 put 28 of 38 like pairs (74%) in the measured order, where the mark was 75% and chance gives 50%. Those cases rest on seven slabs, and no other ligand or sort of surface was tested.", "A search with twice the effort and another seed led DFT to a form of one of the changed surfaces over 0.1 eV lower in 11 of 46 repeated cases (by up to 1.33 eV). Those repeats were made without any deeper search. On halides, slabs with 1.5 to 2.1 times the atoms changed 12 cases' energies by 0.076 eV on average (2.1% of their mean size), and by at most 0.22. VASP, on the same structures and where it found the same total moments, changed 26 cases' energies by 0.035 eV on average (1.3% of their mean size), and by at most 0.18. A finer k-mesh changed 24 cases' energies by 0.007 eV on average (0.2% of their mean size), and by at most 0.08.", "With two or more ligands on the atom, one search alone can miss a far lower form. ", "Molecules and crystals passed our check of the changes between like cases, against measured or tabulated enthalpies, which include the vibrations that these energies lack. r²SCAN+rVV10's mean errors, with their shares of the enthalpies' mean size, were 0.17 eV (5%) for 19 sublimations of halides, 0.10 eV (9%) for 13 gaseous dimers and adducts, 0.31 eV (33%) for 9 gas reactions that each exchange two to four F for Cl (half of it from InF₃ alone) and 0.33 eV (35%) for 4 reactions that form gaseous acetylacetonates. In the first two groups its values mostly lie above the enthalpies. On r²SCAN+rVV10's structures the four shares were 4, 8, 50 and 52% in HSE06-D3(BJ); 11, 10, 39 and 46% in rev-vdW-DF2; 43, 42, 41 and 53% in RPBE; 4, 5, 35 and 24% in ωB97M-V.", "Energies are electronic ones, extrapolated to no smearing, with no zero-point, thermal or entropy terms and no spin–orbit coupling. They hold for this slab and coverage, and the slab's size wasn't varied for this case.", "These are differences between minima. No barrier was calculated, nor any decomposition of the ligands, and each gas is the one written molecule, though some would condense or form larger ones."], "values": [{"quantity": "energy to take up the last ligand from its acid", "definition": "[the surface with 2 I on its Ga atom and 2 F fewer] + HI → [the surface with 3 I on its Ga atom and 3 F fewer] + HF", "eV": {"r²SCAN+rVV10": 0.86, "HSE06-D3(BJ)": 0.38, "rev-vdW-DF2": 0.38, "RPBE": -0.43, "ωB97M-V": 0.75}, "agreement": "The 4 methods with dispersion agree on the sign, and span 0.48 eV, or 56% of r²SCAN+rVV10's value. RPBE, without dispersion, has the opposite sign to r²SCAN+rVV10."}, {"quantity": "energy for the atom to leave with its ligands", "definition": "[the surface with 3 I on its Ga atom and 3 F fewer] → [the surface without its Ga atom and 3 F] + GaI₃", "eV": {"r²SCAN+rVV10": 2.42, "HSE06-D3(BJ)": 2.29, "rev-vdW-DF2": 1.98, "RPBE": 0.53, "ωB97M-V": 2.32}, "agreement": "The 4 methods with dispersion agree on the sign, and span 0.44 eV, or 18% of r²SCAN+rVV10's value. RPBE, without dispersion, has the same sign as r²SCAN+rVV10."}, {"quantity": "energy for the atom to leave as its plain halide", "definition": "[the starting surface] → [the surface without its Ga atom and 3 F] + GaF₃", "eV": {"r²SCAN+rVV10": 4.76, "HSE06-D3(BJ)": 4.23, "rev-vdW-DF2": 3.73, "RPBE": 2.28, "ωB97M-V": 4.55}, "agreement": "The 4 methods with dispersion agree on the sign, and span 1.03 eV, or 22% of r²SCAN+rVV10's value. RPBE, without dispersion, has the same sign as r²SCAN+rVV10."}, {"quantity": "energy of the whole removal from this site", "definition": "[the starting surface] + 3 HI → [the surface without its Ga atom and 3 F] + GaI₃ + 3 HF", "eV": {"r²SCAN+rVV10": 3.03, "HSE06-D3(BJ)": 2.18, "rev-vdW-DF2": 2.03, "RPBE": 0.6, "ωB97M-V": 2.83}, "agreement": "The 4 methods with dispersion agree on the sign, and span 1.00 eV, or 33% of r²SCAN+rVV10's value. RPBE, without dispersion, has the same sign as r²SCAN+rVV10."}, {"quantity": "energy of the vacancy's healing", "definition": "[the surface without its Ga atom and 3 F] → [the surface without its Ga atom and 3 F, with its other metal atoms free to change sites]", "eV": {"r²SCAN+rVV10": -1.06, "HSE06-D3(BJ)": -1.05, "rev-vdW-DF2": -1.06, "RPBE": -1.36, "ωB97M-V": -1.1}, "agreement": "The 4 methods with dispersion agree on the sign, and span 0.05 eV, or 5% of r²SCAN+rVV10's value. RPBE, without dispersion, has the same sign as r²SCAN+rVV10."}, {"quantity": "energy of the whole removal from the bulk crystal", "definition": "[one Ga atom's share of the bulk crystal] + 3 HI → GaI₃ + 3 HF", "eV": {"r²SCAN+rVV10": 1.2, "HSE06-D3(BJ)": 0.48, "rev-vdW-DF2": 0.52, "RPBE": -0.55, "ωB97M-V": 1.03}, "agreement": "The 4 methods with dispersion agree on the sign, and span 0.72 eV, or 60% of r²SCAN+rVV10's value. RPBE, without dispersion, has the opposite sign to r²SCAN+rVV10."}, {"quantity": "dimerisation energy of the product", "definition": "2 GaI₃ → (GaI₃)₂", "eV": {"r²SCAN+rVV10": -0.85, "HSE06-D3(BJ)": -0.96, "rev-vdW-DF2": -0.71, "RPBE": -0.27, "ωB97M-V": -0.79}, "agreement": "The 4 methods with dispersion agree on the sign, and span 0.25 eV, or 29% of r²SCAN+rVV10's value. RPBE, without dispersion, has the same sign as r²SCAN+rVV10."}, {"quantity": "energy to take up the last ligand from another reagent", "definition": "[the surface with 2 I on its Ga atom and 2 F fewer] + SiI₄ → [the surface with 3 I on its Ga atom and 3 F fewer] + SiFI₃", "eV": {"r²SCAN+rVV10": 0.29, "HSE06-D3(BJ)": 0.0, "rev-vdW-DF2": -0.12, "RPBE": -0.91, "ωB97M-V": 0.18}, "agreement": "The 4 methods with dispersion disagree on the sign, and span 0.41 eV, or 141% of r²SCAN+rVV10's value. RPBE, without dispersion, has the opposite sign to r²SCAN+rVV10."}, {"quantity": "energy of the whole removal from this site by that reagent", "definition": "[the starting surface] + 3 SiI₄ → [the surface without its Ga atom and 3 F] + GaI₃ + 3 SiFI₃", "eV": {"r²SCAN+rVV10": 1.32, "HSE06-D3(BJ)": 1.06, "rev-vdW-DF2": 0.53, "RPBE": -0.85, "ωB97M-V": 1.1}, "agreement": "The 4 methods with dispersion agree on the sign, and span 0.79 eV, or 60% of r²SCAN+rVV10's value. RPBE, without dispersion, has the opposite sign to r²SCAN+rVV10."}], "notes": ["In the search for the surface with 2 I on its Ga atom and 2 F fewer, the learned potential met a form 0.97 eV below its own lowest, in which a ligand broke up or bonded to another atom than a metal's, and which DFT didn't calculate. That form was passed over, so the state may be metastable.", "In the search for the surface with 3 I on its Ga atom and 3 F fewer, the learned potential met a form 2.21 eV below its own lowest, in which a ligand broke up or bonded to another atom than a metal's, and which DFT didn't calculate. That form was passed over, so the state may be metastable.", "With 3 I, the Ga atom has moved 4.2 Å from its site, and is already partly removed.", "The energies of leaving and removal are to the vacancy at the atom's own site. Adding the energy of healing gives them once its neighbours have moved."], "states": {"about": "All of these are r²SCAN+rVV10's, unless a key names another method. An atom's number is its place in the cell, and a bonded neighbour is any atom within about 1.3 times the sum of the covalent radii. A slab's gap and edges are those of the whole thin slab at its k-points, surface states and underside included, so they aren't the material's own. Where a molecule has no bound empty level, its LUMO is a state of its box. The dipole is the whole cell's, and is positive where its positive end is on top. Numbers differ from state to state. Positions are those of the reacting atom, its ligands and their bonded neighbours, or of the atoms around a vacancy, with the vacuum along +z.", "each": [{"state": "the starting surface", "formula": "Ga₄₈F₁₄₄", "bonded_neighbours_Å": {"Ga44": "F173 1.83, F96 1.84, F172 1.84, F171 1.85, F175 1.85"}, "bonds_that_tie_it_to_the_surface_Å": {"Ga44": [1.83, 1.84, 1.84, 1.85, 1.85]}, "bader_charges_e": {"Ga44": 2.23}, "gap_eV": {"r²SCAN+rVV10": 4.49, "HSE06-D3(BJ)": 6.03}, "band_edges_from_the_vacuum_eV": {"r²SCAN+rVV10": {"highest_filled": -10.25, "lowest_empty": -5.76}, "HSE06-D3(BJ)": {"highest_filled": -11.43, "lowest_empty": -5.4}}, "dipole_e_Å": 0.0, "positions_Å": "Ga44 1.17 7.77 14.68; F96 -0.48 7.32 15.37; F171 2.97 8.10 14.45; F172 1.01 9.45 15.44; F173 0.60 8.18 12.99; F175 1.55 5.98 14.48"}, {"state": "the surface with 2 I on its Ga atom and 2 F fewer", "formula": "Ga₄₈I₂F₁₄₂", "bonded_neighbours_Å": {"Ga44": "F171 1.87, F170 1.89, F174 1.89, F172 1.92, I191 2.75, I192 2.95"}, "bonds_that_tie_it_to_the_surface_Å": {"Ga44": [1.87, 1.89, 1.89, 1.92]}, "ligands'_bonds_to_metal_atoms_Å": ["I: I191–Ga15 2.62, I191–Ga44 2.75", "I: I192–Ga44 2.95, I192–Ga46 2.62"], "rise_from_its_starting_place_Å": 0.28, "bader_charges_e": {"Ga44": 1.93, "I191": -0.23, "I192": -0.32, "sum over the ligands": -0.55}, "gap_eV": {"r²SCAN+rVV10": 2.97, "HSE06-D3(BJ)": 3.82}, "dipole_e_Å": 0.87}, {"state": "the surface with 3 I on its Ga atom and 3 F fewer", "formula": "Ga₄₈I₃F₁₄₁", "other_starts_relaxed_by_dft_lie_higher_by_eV": [0.15, 0.21, 0.24, 0.31, 0.49], "bonded_neighbours_Å": {"Ga44": "F96 1.88, I192 2.46, I190 2.53, I191 2.61"}, "bonds_that_tie_it_to_the_surface_Å": {"Ga44": [1.88]}, "ligands'_bonds_to_metal_atoms_Å": ["I: I190–Ga16 2.80, I190–Ga44 2.53", "I: I191–Ga15 2.66, I191–Ga44 2.61", "I: I192–Ga44 2.46"], "rise_from_its_starting_place_Å": 3.21, "bader_charges_e": {"Ga44": 1.27, "I190": -0.23, "I191": -0.22, "I192": -0.33, "sum over the ligands": -0.77}, "gap_eV": {"r²SCAN+rVV10": 2.9, "HSE06-D3(BJ)": 3.71}, "band_edges_from_the_vacuum_eV": {"r²SCAN+rVV10": {"highest_filled": -7.51, "lowest_empty": -4.6}, "HSE06-D3(BJ)": {"highest_filled": -7.95, "lowest_empty": -4.24}}, "dipole_e_Å": 1.45, "positions_Å": "Ga15 -2.68 7.79 14.96; Ga16 -2.53 4.16 14.87; Ga44 -0.36 5.52 17.89; F96 0.94 4.74 16.79; I190 -2.18 3.79 17.62; I191 -0.66 7.81 16.68; I192 0.63 5.90 20.10"}, {"state": "HI", "formula": "HI", "bonded_neighbours_Å": {"H1": "I2 1.61"}, "bader_charges_e": {"H1": -0.06, "I2": 0.06}}, {"state": "HF", "formula": "HF", "bonded_neighbours_Å": {"H1": "F2 0.92"}, "bader_charges_e": {"H1": 0.72, "F2": -0.72}}, {"state": "the surface without its Ga atom and 3 F", "formula": "Ga₄₇F₁₄₁", "other_starts_relaxed_by_dft_lie_higher_by_eV": [0.08, 0.1, 0.12, 0.19], "bonded_neighbours_Å": {"F170": "Ga40 1.77", "F172": "Ga44 1.72", "F95": "Ga15 1.73", "Ga47": "F180 1.72, F158 1.84, F173 1.89, F166 1.92, F76 1.93", "Ga44": "F172 1.72, F168 1.85, F169 1.89, F98 1.91, F171 1.92", "Ga45": "F179 1.72, F140 1.83, F127 1.86, F148 1.94, F167 1.97", "Ga31": "F174 1.86, F138 1.87, F141 1.90, F139 1.91, F137 1.92, F140 1.94"}, "gap_eV": {"r²SCAN+rVV10": 4.33, "HSE06-D3(BJ)": 5.87}, "dipole_e_Å": 0.64, "positions_Å": "Ga31 8.52 7.81 14.83; Ga44 1.09 4.17 14.93; Ga45 5.00 7.67 15.12; Ga47 1.45 11.27 14.92; F95 12.64 7.85 16.36; F170 0.66 8.26 12.97; F172 1.39 5.84 15.25"}, {"state": "GaI₃", "formula": "GaI₃", "bonded_neighbours_Å": {"Ga1": "I2 2.46, I3 2.46, I4 2.46"}, "bader_charges_e": {"Ga1": 1.03, "I2": -0.34, "I3": -0.34, "I4": -0.34}, "homo_lumo_gap_eV": {"r²SCAN+rVV10": 3.74, "HSE06-D3(BJ)": 4.42}, "positions_Å": "Ga1 8.20 8.28 8.62; I2 9.20 8.84 6.44; I3 6.81 6.26 8.85; I4 8.59 9.74 10.57"}, {"state": "GaF₃", "formula": "GaF₃", "bonded_neighbours_Å": {"Ga1": "F4 1.72, F2 1.72, F3 1.72"}, "bader_charges_e": {"Ga1": 2.07, "F4": -0.69}}, {"state": "the surface without its Ga atom and 3 F, with its other metal atoms free to change sites", "formula": "Ga₄₇F₁₄₁", "other_starts_relaxed_by_dft_lie_higher_by_eV": [0.74, 0.94, 0.95, 1.15, 1.26], "bonded_neighbours_Å": {"F172": "Ga45 1.95, Ga44 1.96", "Ga45": "F95 1.85, F170 1.86, F169 1.90, F172 1.95, F97 1.98, F96 1.99", "F169": "Ga45 1.90, Ga47 1.97", "F170": "Ga45 1.86, Ga40 1.89", "F95": "Ga45 1.85, Ga15 1.92", "Ga15": "F174 1.71, F179 1.89, F99 1.90, F177 1.91, F95 1.92", "Ga31": "F139 1.72, F138 1.84, F137 1.90, F166 1.91, F127 2.01", "Ga16": "F102 1.85, F101 1.87, F100 1.89, F177 1.90, F99 1.91, F98 1.93"}, "gap_eV": {"r²SCAN+rVV10": 4.44, "HSE06-D3(BJ)": 5.98}, "dipole_e_Å": 0.3}, {"state": "(GaI₃)₂", "formula": "Ga₂I₆", "bonded_neighbours_Å": {"Ga1": "I2 2.48, I4 2.48, I7 2.69, I3 2.69", "Ga5": "I6 2.48, I8 2.48, I3 2.69, I7 2.69"}, "bader_charges_e": {"Ga1": 1.06, "Ga5": 1.06, "I8": -0.36}}, {"state": "SiI₄", "formula": "SiI₄", "bonded_neighbours_Å": {"Si1": "I5 2.44, I3 2.44, I2 2.44, I4 2.44"}, "bader_charges_e": {"Si1": 2.04, "I5": -0.51}}, {"state": "SiFI₃", "formula": "SiI₃F", "bonded_neighbours_Å": {"Si1": "F2 1.58, I5 2.42, I3 2.42, I4 2.42"}, "bader_charges_e": {"Si1": 2.5, "F2": -0.87, "I5": -0.54}}]}, "run_times": ["r²SCAN+rVV10 relaxation in our DFT code, with the learned potential PET-MAD choosing the steps, 20 runs (188 to 192 atoms): 59 to 585 s each on 16 vCPUs (AMD EPYC, AMD EPYC 9755, Intel Xeon).", "r²SCAN+rVV10 single point in our DFT code, with a search for lower electronic states, 20 runs (188 to 192 atoms): 98 to 472 s each on 16 vCPUs (AMD EPYC, AMD EPYC 9755, Intel Xeon).", "search for low forms with the learned potential PET-MAD and D3(BJ), 9 runs (188 to 192 atoms): 2,284 to 4,769 s each on 16 vCPUs (AMD EPYC, Intel Xeon).", "search for low forms with the learned potential PET-MAD and D3(BJ) (192 atoms): 2,441 s on 32 vCPUs (Intel Xeon).", "rev-vdW-DF2 single point in our DFT code, with a search for lower electronic states, 5 runs (188 to 192 atoms): 71 to 329 s each on 16 vCPUs (AMD EPYC, AMD EPYC 9755, Intel Xeon).", "RPBE single point in our DFT code, with a search for lower electronic states, 5 runs (188 to 192 atoms): 50 to 176 s each on 16 vCPUs (AMD EPYC, AMD EPYC 9755, Intel Xeon).", "HSE06-D3(BJ) single point in our DFT code, with a search for lower electronic states, 2 runs (188 to 192 atoms): 20 to 21 s each on one H200.", "ωB97M-V single point in our DFT code, with a search for lower electronic states (192 atoms): 58 s on one H200.", "HSE06-D3(BJ) single point in our DFT code, with a search for lower electronic states, 3 runs (188 to 192 atoms): 21 to 23 s each on one H100.", "ωB97M-V single point in our DFT code, with a search for lower electronic states, 4 runs (188 to 192 atoms): 59 to 70 s each on one H100.", "search for a molecule's low forms with the learned potential OrbMol-v2, 7 runs (2 to 7 atoms): 9 to 16 s each on 8 vCPUs (AMD EPYC, Intel Xeon).", "r²SCAN+rVV10 relaxation of a molecule in our DFT code, with the learned potential OrbMol-v2 choosing the steps, 7 runs (2 to 8 atoms): 12 to 37 s each on 16 vCPUs (AMD EPYC, Intel Xeon).", "r²SCAN+rVV10 single point of a molecule in our DFT code, with a search for lower electronic states, 6 runs (2 to 5 atoms): 29 to 211 s each on 8 vCPUs (AMD EPYC, Intel Xeon).", "rev-vdW-DF2 single point of a molecule in our DFT code, with a search for lower electronic states, 6 runs (2 to 5 atoms): 18 to 76 s each on 8 vCPUs (AMD EPYC, Intel Xeon).", "RPBE single point of a molecule in our DFT code, with a search for lower electronic states, 6 runs (2 to 5 atoms): 9 to 71 s each on 8 vCPUs (AMD EPYC, Intel Xeon).", "HSE06-D3(BJ) single point of a molecule in our DFT code, with a search for lower electronic states, 3 runs (2 to 4 atoms): 19 to 23 s each on 8 vCPUs (AMD EPYC).", "ωB97M-V single point of a molecule in our DFT code, with a search for lower electronic states, 3 runs (2 to 4 atoms): 61 to 90 s each on 8 vCPUs (AMD EPYC).", "HSE06-D3(BJ) single point of a molecule in our DFT code, with a search for lower electronic states, 2 runs (4 to 8 atoms): 54 to 58 s each on 16 vCPUs (AMD EPYC, AMD EPYC 9755).", "ωB97M-V single point of a molecule in our DFT code, with a search for lower electronic states, 2 runs (4 to 8 atoms): 90 to 232 s each on 16 vCPUs (Intel Xeon).", "r²SCAN+rVV10 single point of a molecule in our DFT code, with a search for lower electronic states (8 atoms): 135 s on 16 vCPUs (Intel Xeon).", "rev-vdW-DF2 single point of a molecule in our DFT code, with a search for lower electronic states (8 atoms): 31 s on 16 vCPUs (Intel Xeon).", "RPBE single point of a molecule in our DFT code, with a search for lower electronic states (8 atoms): 15 s on 16 vCPUs (Intel Xeon).", "HSE06-D3(BJ) single point of a molecule in our DFT code, with a search for lower electronic states, 2 runs (5 atoms): 11 to 17 s each on one H200.", "ωB97M-V single point of a molecule in our DFT code, with a search for lower electronic states, 2 runs (5 atoms): 18 to 20 s each on one H200.", "r²SCAN+rVV10 single point of the bulk crystal in our DFT code, with a search for lower electronic states (8 atoms): 5 s on 16 vCPUs (AMD EPYC).", "rev-vdW-DF2 single point of the bulk crystal in our DFT code, with a search for lower electronic states (8 atoms): 5 s on 16 vCPUs (AMD EPYC).", "RPBE single point of the bulk crystal in our DFT code, with a search for lower electronic states (8 atoms): 4 s on 16 vCPUs (AMD EPYC).", "HSE06-D3(BJ) single point of the bulk crystal in our DFT code, with a search for lower electronic states (8 atoms): 56 s on 16 vCPUs (AMD EPYC).", "ωB97M-V single point of the bulk crystal in our DFT code, with a search for lower electronic states (8 atoms): 18 s on one H200."]}